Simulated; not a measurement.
{"formula": "LuY3O6", "space_group": "C2", "property": "doping limits", "method": {"name": "r²SCAN supercells of the charged native defects, at one k-point, corrected for their size, and set against HSE06's band edges", "program": "VASP 6.6.1, with our DFT code for the band edges and the permittivity, and pydefect 0.10.1 for the correction", "known_error": "Where two crystals' limits differed by 0.75 eV or more, the one with the lower value had reached the higher measured carrier density in 26 of 26 p-type pairs, mostly against three oxides, and 36 of 47 n-type ones, and in wide gaps the limits can be too hopeful by 0.7 eV or more."}, "notes": ["The limits are from vacancies of Lu, Y and O; interstitial Lu, Y and O; the antisites O on Lu, O on Y, Lu on O and Y on O. Of the sites of Y and O, only three each were calculated. Net charges are in brackets, with any spin. With its electrons paired, each is taken at its usual charges, or, if it has none, at growing charges of both signs, up to one that is too great for it, and beyond 4 only as far as its ions' full charges lead. Unpaired electrons are tried where one of those states has a level for them. A listed state needn't be the defect's stable one anywhere in the gap, and at a high charge may include carriers that the host traps beside it. The supercell has 80 atoms, and its images lie 10.5 Å apart. There, at one mean-value k-point, away from Γ, VASP relaxed 149 defect structures with PBEsol, and then, with r²SCAN, each defect's best at each charge that it held. A relaxation stops, often at its first step in the second functional, once it is predicted to gain under 4 meV more in the first or 8 meV in the second, and that gain is counted. One that runs out of steps may have up to 50 meV left. The size correction (after Kumagai and Oba) uses a static permittivity of 12.7 to 12.9 by axis.", "A limit is the Fermi level at which the first of these native defects costs nothing, and says nothing of whether a dopant dissolves or is shallow.", "The remaining notes are on the crystal's structure and ground state.", "The gap in r²SCAN is typically 20 to 30% too narrow, by our tests."], "caution": "Some of these results are doubtful; see the notes after them.", "values": {"host_band_gap_eV": 5.59, "p_type_limit_above_valence_band_eV": 0.63, "n_type_limit_below_conduction_band_eV": -0.03, "growth_for_these_limits": "the best for each doping", "are_only_lower_bounds": true}, "structure": {"cell": {"a": 14.913, "b": 10.548, "c": 10.543, "beta": 134.99}, "sites": [["Lu", "2a", 0, 0, 0], ["Lu", "2a", 0, 0.498, 0], ["Lu", "4c", 0.249, 0.2819, 0.2166], ["Y", "2b", 0, 0.0636, 0.5], ["Y", "2b", 0, 0.5656, 0.5], ["Y", "4c", 0.0009, 0.2808, 0.2478], ["Y", "4c", 0.0005, 0.7827, 0.7504], ["Y", "4c", 0.2174, 0.5319, 0.4671], ["Y", "4c", 0.2187, 0.0319, 0.969], ["Y", "4c", 0.249, 0.7819, 0.2809], ["O", "4c", 0.0959, 0.6501, 0.2038], ["O", "4c", 0.0981, 0.4119, 0.4879], ["O", "4c", 0.0995, 0.1517, 0.995], ["O", "4c", 0.1017, 0.9104, 0.7087], ["O", "4c", 0.128, 0.9249, 0.2778], ["O", "4c", 0.1285, 0.423, 0.9793], ["O", "4c", 0.1301, 0.1409, 0.4787], ["O", "4c", 0.1305, 0.6427, 0.7814], ["O", "4c", 0.1395, 0.8818, 0.0202], ["O", "4c", 0.1409, 0.1842, 0.7626], ["O", "4c", 0.1417, 0.3798, 0.2587], ["O", "4c", 0.1432, 0.6863, 0.5239]], "relaxed_in": "r²SCAN", "starting_structure": "a guess, made by putting other elements into another crystal's structure, and relaxing or resizing it with learned potentials"}, "ground_state": {"method": "r²SCAN", "program": "our DFT code", "energy_above_hull_meV_per_atom": 2, "magnetic_order": "none"}, "notes_on_the_results": {"notes": ["Aligned by the mean electrostatic potential, HSE06's valence-band top lies 0.84 eV below r²SCAN's, and its conduction-band bottom 0.24 eV above r²SCAN's, whose gap is 4.51 eV with the supercell's settings. The chemical potentials are bounded by the crystal's competing phases, calculated in our DFT code with r²SCAN at 0 K, and by O₂ at 1000 K and 1 bar, with free energies from CODATA and the NIST-JANAF tables. Any lower form of its own formula is ignored. These energies put the crystal 2 meV per atom above its competing phases of other formulas, which is within the functional's error, so it is taken as level with them, which narrows the chemical potentials' range or fixes them.", "p-type limit: 0.63 eV, counted from the valence-band top into the gap. With the Fermi level there, the O vacancy (2+) costs nothing. This is with chemical potentials, counted from the elements at 0 K, of −8.00 eV for Lu, −8.03 eV for Y and −1.10 eV for O, in equilibrium with O₂ gas at 1000 K and 1 bar, solid Lu₂O₃ from the Materials Project and solid Y₂O₃ from the Materials Project.", "In that growth, with the Fermi level at the valence-band top, the formation energies, in the order in which the donors would pin it, are −1.25 eV for the O vacancy (2+), −0.32 eV for interstitial Lu (3+), −0.16 eV for interstitial Y (3+), 1.92 eV for Lu on O (5+), 2.22 eV for Y on O (5+), 3.37 eV for Lu on O (4+, spin 1/2), 3.70 eV for Y on O (4+, spin 1/2), 1.75 eV for the O vacancy (+, spin 1/2), 3.65 eV for interstitial Lu (2+, spin 1/2), 3.73 eV for interstitial Y (2+, spin 1/2), 5.97 eV for Lu on O (3+), 6.43 eV for Y on O (3+), 5.12 eV for O on Y (2+, spin 3/2), 9.86 eV for Lu on O (2+, spin 1/2), 10.18 eV for Y on O (2+, spin 1/2), 5.77 eV for O on Lu (+, spin 1), 5.82 eV for O on Y (+, spin 1), 14.46 eV for Lu on O (+, spin 1) and 14.63 eV for Y on O (+, spin 1). Around the O vacancy (2+), its 2 nearest Lu (at first 2.20 to 2.30 Å away) move about 0.2 Å outwards, and its 2 nearest Y (at first 2.27 Å away) move about 0.25 Å outwards.", "n-type limit: −0.03 eV, counted from the conduction-band bottom into the gap, and so inside the band. Only with the Fermi level there would interstitial O (2−) cost nothing. In a gap this wide, the error in that edge leaves it open whether n-type doping is hindered. This is with chemical potentials, counted from the elements at 0 K, of 0.00 eV for Lu, −0.03 eV for Y and −6.43 eV for O, in equilibrium with elemental Lu, solid Lu₂O₃ from the Materials Project and solid Y₂O₃ from the Materials Project.", "In that growth, with the Fermi level at the conduction-band bottom, the formation energies, in the order in which the acceptors would pin it, are 0.07 eV for interstitial O (2−), 2.27 eV for the Lu vacancy (3−), 3.83 eV for O on Lu (5−), 2.30 eV for the Y vacancy (3−), 4.08 eV for O on Y (5−), 6.11 eV for Y on O (4−, spin 1/2), 6.13 eV for Lu on O (4−, spin 3/2), 6.61 eV for O on Lu (4−, spin 1/2), 6.67 eV for O on Y (4−, spin 1/2), 5.75 eV for Lu on O (3−), 6.08 eV for Y on O (3−), 5.45 eV for Lu on O (2−, spin 3/2), 5.56 eV for Y on O (2−, spin 5/2), 9.16 eV for O on Y (3−), 6.17 eV for the Lu vacancy (2−, spin 1/2), 6.17 eV for the Y vacancy (2−, spin 1/2), 9.40 eV for O on Lu (3−), 3.90 eV for interstitial O (−, spin 1/2), 5.78 eV for Y on O (−, spin 2), 5.78 eV for Lu on O (−, spin 1), 12.52 eV for O on Y (2−, spin 1/2), 13.13 eV for O on Lu (2−, spin 1/2), 15.95 eV for O on Lu (−) and 15.97 eV for O on Y (−). Where a defect costs more at a greater charge, by these energies it never takes that charge with the Fermi level in the gap. Interstitial O (2−) has 4 Y at 2.21 Å and 6 O at 2.62 to 2.67 Å.", "HSE06 often falls short in a gap this wide. DD-RSH-CAM, a hybrid whose exact exchange follows the crystal's screening in r²SCAN, puts the band edges 7.0 eV apart, by our DFT code and without spin–orbit coupling. In oxides that is often 0.5 eV or more too wide. With its edges in place of HSE06's, the same defects would give a p-type limit of 1.70 eV and an n-type limit of 0.33 eV. In our tests on four oxides and nitrides, published n-type limits lay within about 0.2 eV of DD-RSH-CAM's, and three p-type ones between the two hybrids'.", "O on Lu (3+), O on Lu (2+) and O on Y (3+) are left out, since each doesn't hold that charge here, and takes electrons from the valence band or from distant atoms. Whether a defect holds a charge was tested only in PBEsol or r²SCAN, so a state that is left out might be held with the Fermi level between r²SCAN's band edge and HSE06's. The p-type limit lies beyond r²SCAN's own band edge, so such a state could pin the Fermi level sooner.", "A self-trapped electron in the perfect crystal, which isn't counted here, costs nothing with the Fermi level perhaps 0.42 eV below the conduction-band bottom, so by this method it pins the Fermi level there first."]}, "run_times": {"this_property": ["Our DFT code, r²SCAN single point (40 atoms, 24 k-points): 16 s on 16 vCPUs (AMD EPYC).", "Our DFT code, HSE06 single point with band energies (40 atoms, 2×2×2 k-mesh, bands at 2 k-points): 5.1 min on 16 vCPUs (AMD EPYC).", "Our DFT code, r²SCAN single point with band energies (40 atoms, 32 k-points, bands at 4 k-points): 25 s on 16 vCPUs (AMD EPYC).", "Our DFT code, r²SCAN DFPT Γ-point phonons, permittivity and Born charges with their ground state (40 atoms, 24 k-points, further k-points of its own for the field's response): 5.0 min on 16 vCPUs (AMD EPYC).", "pydefect, finite-size charge corrections, 206 runs: 2 to 4 s each on 4 vCPUs, summing to 7.5 min.", "Our DFT code, r²SCAN DFPT permittivity and Born charges with their ground state (40 atoms, 24 k-points, further k-points of its own for the field's response): 58 s on 16 vCPUs (AMD EPYC).", "Our DFT code, RPA@r²SCAN dielectric matrix at one q-point with its ground state (40 atoms, 1 k-point, 2,447 empty bands, 100 eV screening cutoff): 45 s on 16 vCPUs (AMD EPYC).", "Our DFT code, DD-RSH-CAM single point (40 atoms, 2×2×2 k-mesh): 2.1 min on 16 vCPUs (AMD EPYC).", "Our DFT code, DD-RSH-CAM's screened stand-in single point with band energies (40 atoms, 2×2×2 k-mesh, bands at 2 k-points): 3.7 min on 16 vCPUs (AMD EPYC).", "Its runs, timed or not, include those on the perfect crystal, and any on an element, but not those behind its hull of competing phases."]}}